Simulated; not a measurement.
{"formula": "Sr2Pt4AlGe3", "space_group": "P-4m2", "property": "optical response and colour of a metal", "method": {"name": "r²SCAN", "program": "dft", "known_error": "In our tests on 21 metals, its reflectance near 633 nm missed the measured one by 4 percentage points in the median, but by 19 to 28 in copper, TiN and AuAl₂, and in an earlier test by 38 in VN."}, "notes": ["The spectrum is that of independent particles, without local fields or spin–orbit coupling. The free electrons' damping isn't calculated, but taken as 0.1 eV. The transitions between bands are smeared by 0.1 eV, and their lifetimes, which would smooth peaks and dips, are left out.", "A reflectance is a flat surface's at normal incidence, and the colour is that of its mirror reflection in daylight. They and ε are means over polarisations. The film is free-standing and has that mean ε, and the sunlight is AM1.5G. The sphere is far smaller than the wavelength, and a value for a range is a mean over photon energy.", "The lowest plasmon is taken as the first energy at which ε₁ rises through zero with an ε₂ under 2, or under 5 if that zero is sharp. The strongest peak of energy loss can lie far higher. Over 8 eV ε₁ often grazes zero, so the plasmon can be many eV wide, and another zero could have counted. Its energy hasn't been tested against measurement."], "values": {"unscreened_plasma_energy_of_free_electrons_eV": 4.43, "least_unscreened_plasma_energy_over_polarisations_eV": 2.58, "polarisation_of_plasmon_and_onset": "across c", "lowest_plasmon_eV": 14.32, "interband_onset_eV": null, "reflectance_percent": {"450 nm": 48, "550 nm": 59, "633 nm": 61, "650 nm": 62}, "permittivity_at_633_nm": {"ε1": -8.3, "ε2": 12}, "interband_ε2": {"0.5 eV": 85, "0.75 eV": 56, "1 eV": 32, "1.25 eV": 21, "1.5 eV": 17, "2 eV": 11, "3 eV": 6.8, "5 eV": 5.6}, "plasmonic_quality_−ε1/ε2_at_633_nm": 0.68, "colour_CIELAB": {"L*": 81, "a*": -1, "b*": 9, "C*": 9}, "sunlight_absorbed_by_an_opaque_piece_percent": 36, "daylight_through_a_10_nm_film_percent": 38, "width_of_hyperbolic_range_eV": 0.0, "absorption_of_a_small_sphere_in_water_um2_per_um3": {"400 to 700 nm": 29, "700 to 1350 nm": 6.0}, "mean_interband_ε2_from_800_to_2500_nm": 38}, "structure": {"cell": {"a": 4.349, "c": 10.359}, "sites": [["Sr", "2g", 0, 0.5, 0.2496], ["Pt", "1a", 0, 0, 0], ["Pt", "1b", 0.5, 0.5, 0], ["Pt", "2g", 0, 0.5, 0.6276], ["Al", "1c", 0.5, 0.5, 0.5], ["Ge", "1d", 0, 0, 0.5], ["Ge", "2g", 0, 0.5, 0.8722]], "relaxed_in": "r²SCAN", "starting_structure": "a calculated one from the Alexandria database"}, "ground_state": {"method": "r²SCAN", "program": "dft", "energy_above_hull_meV_per_atom": 42, "magnetic_order": "none"}, "notes_on_the_results": {"notes": ["The free electrons' plasma energy is 4.43 eV (5.1 across c and 2.6 along c). The plasmon is given for light polarised across c, where the crystal conducts best. That polarisation's ε₁ first rises through zero at 4.27 eV, but with an ε₂ of 5.7 that is too damped to count as a plasmon. The lowest zero that is sharp, or has little loss, is the plasmon at 14.32 eV. By axis, the lowest plasmons are: none under 8 eV (a zero at 4.27 eV is too damped) across c and 3.14 eV (a zero at 0.13 eV is too damped) along c.", "For light polarised across c, the ε₂ of the transitions between bands is already over 1 at 0.3 eV, the lowest energy that is looked at, so no onset is given. A clear window, in which it stays under 1 just above the plasmon, is looked for only where the plasmon lies under 5 eV.", "At 633 nm, by axis, ε is −4.1 + 12i across c and −17 + 13i along c. Depending on the polarisation, it reflects 53% across c and 76% along c, a contrast of 23 points.", "Between 0.5 and 5 eV, a small sphere of it in water absorbs with its most prominent peak at 2.96 eV, where its cross-section for each volume is 48 μm² per μm³ and ε is −2.1 + 3.6i for the polarisation that absorbs most. The sphere's plasmon needs ε₁ near −3.5 and a small ε₂.", "From 3.15 eV to 4.26 eV, ε₁ is negative for one polarisation and positive for another, and that is the widest of several such stretches. But to count as hyperbolic it has to be larger in size than ε₂ in both, and no such range is 0.05 eV wide. Within that stretch it comes nearest at 3.54 eV, where ε is −1.3 + 7.4i across c and 0.78 + 4.3i along c."]}, "run_times": {"this_property": ["r²SCAN single point with independent-particle optics (10 atoms, 294 k-points, 147-point k-mesh for the optics, 160 bands, k·p interpolation between the k-points): 1.8 min on 4 vCPUs (AMD EPYC)."]}}